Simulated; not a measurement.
{"material": "Li(110) on AlF₃(11−20) (rhombohedral trifluoride structure)", "family": "metal films on ceramics with which they would react", "design": {"metal": "Li(110)", "substrate": "AlF3(11-20)"}, "interface": "Li(110) on AlF₃(11−20) (rhombohedral trifluoride structure)", "metal_structure": "bcc", "model": "A clean film on a clean face, at 0 K. It is strained to a common cell with at least six of its atoms to a layer, and never to a smaller one or a multiple of that, even where the two lattices match, so it usually meets the face at many different sites. The work of adhesion is the work to part them, or twice the metal's surface energy if that is less. The contact angle follows from it by the Young–Dupré equation.", "method": "r²SCAN+rVV10 with PAW at 450 eV, in the DFT code. The learned potential PET-MAD searched for the face's reconstruction and the film's placing, and DFT relaxed the lowest that it found, with the ceramic's lower half held and the film's outer layers rigid. There is no dipole correction. Each material's crystal and surface energy, and an insulator's band edges, were calculated once beforehand, and aren't among this design's timed runs.", "check_against_measurements": {"summary": "This method failed its check. On 45 pairs that would react, changes in the work of adhesion were 1.3 J/m² from those of liquid drops, mostly read at second hand, where 0.45 was allowed and predicting none gives 0.94. Under half of the large changes had the right sign. The drops' works were divided by 0.78, for temperature. A real drop lies on the products of its reaction, while this film lies on the unreacted crystal. The angle was not scored, and the height and any barrier are unchecked.", "properties": {}}, "caution": "Some of these results are doubtful; see the notes after them.", "work_of_adhesion_J_per_m2": 0.9, "work_to_part_J_per_m2": 0.9, "work_to_part_before_sides_relax_J_per_m2": 2.26, "work_to_part_by_PET_MAD_J_per_m2": 1.01, "given_back_as_sides_relax_J_per_m2": {"film": 0.16, "ceramic": 1.2}, "contact_angle_degrees": 50, "metal_surface_energy_J_per_m2": 0.55, "ceramic_surface_energy_mean_of_both_faces_J_per_m2": 1.27, "first_layer_above_highest_ceramic_atom_angstrom": 0.86, "first_layer_to_nearest_ceramic_atom": {"Li–F": {"least_angstrom": 1.78, "mean_angstrom": 2.15, "film_atoms": 12, "film_atoms_near_the_least": 10, "near_means_within_angstrom": 0.35}, "Li–Al": {"least_angstrom": 2.79, "mean_angstrom": 3.04, "film_atoms": 12, "film_atoms_near_the_least": 9, "near_means_within_angstrom": 0.35}}, "in_the_top_angstrom_of_a_cell_of_the_bare_face": "3 F", "area_angstrom2": 103.9, "film_principal_strains": [0.038, -0.0227], "angle_as_laid_between_film_shortest_in_plane_bond_and_face_shortest_repeat_degrees": 33.7, "k_mesh": [3, 2, 1], "electron_barrier_with_HSE06_edges_eV": 2.31, "ceramic_HSE06_gap_on_its_mesh_eV": 10.71, "barrier_range_over_the_middle_atoms_eV": 1.37, "barrier_definition": "The bulk's HSE06 conduction edge, lined up on the electrostatic potential at the slab's middle atoms, less the slab's r²SCAN+rVV10 Fermi level. The range is the span of those atoms' line-ups. That span is between single sites of a thin, relaxed slab, and isn't the mean's error. In 173 test designs the innermost atoms alone moved the mean by at most about 0.25 eV.", "bulk_HSE06_and_r2SCAN_edges_seconds_on_16_CPUs": 45, "crystals": ["AlF₃ is indexed in R-3c, with a = 4.802 Å, c = 12.491 Å, as DFT relaxed it. It started from the Crystallography Open Database's entry 1000467, which PET-MAD relaxed first."], "structure_relaxed_by_PET_MAD": {"cell_angstrom": [[-6.65, 4.994, 0.0], [-7.501, -9.988, 0.0], [0.0, 0.0, 29.471]], "elements": ["F", "F", "F", "F", "F", "F", "F", "F", "F", "Al", "Al", "Al", "Al", "Al", "Al", "F", "F", "F", "F", "F", "F", "F", "F", "F", "F", "F", "F", "F", "F", "F", "F", "F", "F", "Al", "Al", "Al", "Al", "Al", "Al", "F", "F", "F", "F", "F", "F", "F", "F", "F", "F", "F", "F", "F", "F", "F", "F", "F", "F", "Al", "Al", "Al", "Al", "Al", "Al", "F", "F", "F", "F", "F", "F", "F", "F", "F", "F", "F", "F", "F", "F", "F", "F", "F", "F", "Al", "Al", "Al", "Al", "Al", "Al", "F", "F", "F", "F", "F", "F", "F", "F", "F", "Li", "Li", "Li", "Li", "Li", "Li", "Li", "Li", "Li", "Li", "Li", "Li", "Li", "Li", "Li", "Li", "Li", "Li", "Li", "Li", "Li", "Li", "Li", "Li", "Li", "Li", "Li", "Li", "Li", "Li", "Li", "Li", "Li", "Li", "Li", "Li", "Li", "Li", "Li", "Li", "Li", "Li", "Li", "Li", "Li", "Li", "Li", "Li"], "positions_angstrom": [[-11.154, -4.122, 5.5], [-3.936, 0.872, 5.5], [-4.22, -4.122, 5.5], [-6.75, -5.866, 5.5], [-6.182, 4.122, 5.5], [-6.466, -0.872, 5.5], [-8.952, -4.994, 6.392], [-1.734, 0.0, 6.392], [-8.668, 0.0, 6.392], [-7.205, -5.051, 6.85], [-6.637, 4.937, 6.85], [-6.921, -0.057, 6.85], [-10.698, -4.937, 6.85], [-3.481, 0.057, 6.85], [-3.765, -4.937, 6.85], [-12.418, -4.995, 7.476], [-5.201, -0.0, 7.476], [-5.485, -4.995, 7.476], [-7.426, -3.464, 7.646], [-7.709, -8.458, 7.646], [-7.142, 1.531, 7.646], [-10.193, -1.53, 7.646], [-10.477, -6.525, 7.646], [-3.259, -1.53, 7.646], [-7.367, -1.031, 8.249], [-7.651, -6.025, 8.249], [-7.084, 3.963, 8.249], [-10.252, -3.963, 8.248], [-3.035, 1.031, 8.248], [-3.318, -3.963, 8.248], [-5.626, -7.491, 8.707], [-5.059, 2.497, 8.707], [-5.342, -2.497, 8.707], [-10.549, -2.469, 9.167], [-10.833, -7.464, 9.167], [-3.616, -2.469, 9.167], [-7.069, -2.525, 9.167], [-7.353, -7.519, 9.167], [-6.786, 2.47, 9.167], [-8.809, -2.497, 9.636], [-9.093, -7.491, 9.636], [-1.876, -2.497, 9.636], [-7.094, -8.992, 10.129], [-6.526, 0.996, 10.129], [-6.81, -3.998, 10.129], [-10.808, -0.996, 10.129], [-11.092, -5.99, 10.129], [-3.874, -0.996, 10.129], [-10.935, -3.462, 10.679], [-3.721, 1.52, 10.658], [-4.028, -3.453, 10.632], [-6.95, -6.527, 10.641], [-6.405, 3.485, 10.676], [-6.681, -1.543, 10.66], [-8.957, -5.01, 11.076], [-1.728, 0.01, 11.11], [-8.666, 0.004, 11.082], [-7.221, -5.023, 11.552], [-6.648, 5.045, 11.574], [-6.93, -0.015, 11.532], [-10.686, -5.01, 11.536], [-3.465, -0.021, 11.56], [-3.76, -4.948, 11.54], [-12.404, -5.007, 12.099], [-5.204, -0.011, 12.058], [-5.492, -4.985, 12.072], [-7.559, -3.504, 12.555], [-7.742, -8.448, 12.594], [-7.197, 1.488, 12.54], [-10.1, -1.455, 12.56], [-10.413, -6.504, 12.576], [-3.175, -1.492, 12.616], [-7.346, -0.925, 13.068], [-7.66, -5.965, 13.043], [-7.089, 4.094, 13.084], [-10.218, -4.115, 13.072], [-3.046, 0.93, 13.047], [-3.331, -3.995, 13.001], [-12.2, -2.442, 13.43], [-5.088, 2.369, 13.524], [-5.369, -2.51, 13.463], [-10.507, -2.59, 13.82], [-10.836, -7.567, 13.902], [-3.64, -2.539, 14.041], [-7.083, -2.463, 13.89], [-7.264, -7.417, 14.079], [-6.822, 2.579, 13.852], [-8.852, -2.315, 14.508], [-9.164, -7.672, 14.642], [-8.451, 2.272, 14.553], [-10.887, -3.211, 15.456], [-11.183, -6.341, 15.193], [-4.07, -3.726, 15.364], [-6.974, -9.002, 14.96], [-6.414, 3.143, 15.486], [-6.89, -3.638, 15.208], [-15.095, -4.063, 16.081], [-12.126, -4.746, 15.703], [-13.596, -0.222, 16.189], [-15.562, -7.104, 16.457], [-12.497, -7.459, 16.557], [-16.209, -1.4, 16.294], [-17.428, -9.61, 16.7], [-14.346, -10.277, 16.846], [-18.065, -5.29, 16.452], [-11.85, -2.2, 16.765], [-16.439, -12.863, 16.422], [-19.606, -7.903, 16.322], [-14.135, -2.673, 18.874], [-11.252, -3.875, 19.091], [-8.448, -4.632, 18.998], [-16.216, -5.049, 18.946], [-13.446, -6.01, 19.066], [-10.544, -7.043, 19.057], [-17.971, -7.506, 19.002], [-15.328, -8.623, 19.122], [-12.519, -9.379, 19.123], [-19.646, -10.151, 19.056], [-16.979, -11.256, 19.043], [-14.227, -12.109, 19.064], [-13.957, -4.492, 21.515], [-11.116, -5.324, 21.515], [-14.924, -1.163, 21.515], [-15.833, -6.989, 21.515], [-12.991, -7.822, 21.515], [-16.799, -3.66, 21.515], [-17.708, -9.486, 21.515], [-14.866, -10.319, 21.515], [-18.674, -6.157, 21.515], [-12.082, -1.995, 21.515], [-16.741, -12.816, 21.515], [-20.55, -8.654, 21.515], [-14.44, -2.827, 23.971], [-11.599, -3.66, 23.971], [-8.757, -4.492, 23.971], [-16.316, -5.324, 23.971], [-13.474, -6.157, 23.971], [-10.632, -6.989, 23.971], [-18.191, -7.822, 23.971], [-15.349, -8.654, 23.971], [-12.508, -9.486, 23.971], [-20.066, -10.319, 23.971], [-17.225, -11.151, 23.971], [-14.383, -11.983, 23.971]]}, "structure_relaxed_by_DFT": {"cell_angstrom": [[-6.65, 4.994, 0.0], [-7.501, -9.988, 0.0], [0.0, 0.0, 29.471]], "elements": ["F", "F", "F", "F", "F", "F", "F", "F", "F", "Al", "Al", "Al", "Al", "Al", "Al", "F", "F", "F", "F", "F", "F", "F", "F", "F", "F", "F", "F", "F", "F", "F", "F", "F", "F", "Al", "Al", "Al", "Al", "Al", "Al", "F", "F", "F", "F", "F", "F", "F", "F", "F", "F", "F", "F", "F", "F", "F", "F", "F", "F", "Al", "Al", "Al", "Al", "Al", "Al", "F", "F", "F", "F", "F", "F", "F", "F", "F", "F", "F", "F", "F", "F", "F", "F", "F", "F", "Al", "Al", "Al", "Al", "Al", "Al", "F", "F", "F", "F", "F", "F", "F", "F", "F", "Li", "Li", "Li", "Li", "Li", "Li", "Li", "Li", "Li", "Li", "Li", "Li", "Li", "Li", "Li", "Li", "Li", "Li", "Li", "Li", "Li", "Li", "Li", "Li", "Li", "Li", "Li", "Li", "Li", "Li", "Li", "Li", "Li", "Li", "Li", "Li", "Li", "Li", "Li", "Li", "Li", "Li", "Li", "Li", "Li", "Li", "Li", "Li"], "positions_angstrom": [[-11.154, -4.122, 5.5], [-3.936, 0.872, 5.5], [-4.22, -4.122, 5.5], [-6.75, -5.866, 5.5], [-6.182, 4.122, 5.5], [-6.466, -0.872, 5.5], [-8.952, -4.994, 6.392], [-1.734, 0.0, 6.392], [-8.668, 0.0, 6.392], [-7.205, -5.051, 6.85], [-6.637, 4.937, 6.85], [-6.921, -0.057, 6.85], [-10.698, -4.937, 6.85], [-3.481, 0.057, 6.85], [-3.765, -4.937, 6.85], [-12.418, -4.995, 7.476], [-5.201, -0.0, 7.476], [-5.485, -4.995, 7.476], [-7.426, -3.464, 7.646], [-7.709, -8.458, 7.646], [-7.142, 1.531, 7.646], [-10.193, -1.53, 7.646], [-10.477, -6.525, 7.646], [-3.259, -1.53, 7.646], [-7.367, -1.031, 8.249], [-7.651, -6.025, 8.249], [-7.084, 3.963, 8.249], [-10.252, -3.963, 8.248], [-3.035, 1.031, 8.248], [-3.318, -3.963, 8.248], [-5.626, -7.491, 8.707], [-5.059, 2.497, 8.707], [-5.342, -2.497, 8.707], [-10.549, -2.469, 9.167], [-10.833, -7.464, 9.167], [-3.616, -2.469, 9.167], [-7.069, -2.525, 9.167], [-7.353, -7.519, 9.167], [-6.786, 2.47, 9.167], [-8.809, -2.497, 9.636], [-9.093, -7.491, 9.636], [-1.876, -2.497, 9.636], [-7.094, -8.992, 10.129], [-6.526, 0.996, 10.129], [-6.81, -3.998, 10.129], [-10.808, -0.996, 10.129], [-11.092, -5.99, 10.129], [-3.874, -0.996, 10.129], [-10.913, -3.503, 10.644], [-3.733, 1.503, 10.607], [-4.031, -3.472, 10.591], [-6.951, -6.5, 10.609], [-6.414, 3.504, 10.636], [-6.675, -1.521, 10.612], [-8.949, -5.026, 11.066], [-1.731, 0.03, 11.069], [-8.668, 0.0, 11.036], [-7.224, -5.005, 11.59], [-6.661, 5.058, 11.599], [-6.935, -0.02, 11.545], [-10.674, -5.067, 11.583], [-3.459, -0.004, 11.585], [-3.748, -4.935, 11.562], [-12.413, -4.998, 12.066], [-5.209, -0.013, 12.031], [-5.48, -4.991, 12.043], [-7.54, -3.502, 12.57], [-7.738, -8.447, 12.58], [-7.203, 1.47, 12.528], [-10.101, -1.427, 12.582], [-10.43, -6.537, 12.578], [-3.161, -1.48, 12.574], [-7.392, -0.975, 12.988], [-7.64, -5.981, 13.021], [-7.131, 4.058, 13.032], [-10.195, -4.095, 13.028], [-3.05, 0.987, 13.0], [-3.297, -3.938, 12.95], [-12.196, -2.504, 13.324], [-5.11, 2.52, 13.333], [-5.356, -2.558, 13.265], [-10.525, -2.6, 13.814], [-10.93, -7.605, 14.075], [-3.688, -2.487, 14.059], [-7.0, -2.42, 13.947], [-7.241, -7.393, 14.13], [-6.788, 2.561, 13.85], [-8.863, -2.406, 14.491], [-9.118, -7.57, 14.595], [-8.419, 2.273, 14.522], [-10.953, -3.187, 15.42], [-11.087, -6.026, 14.971], [-4.071, -3.813, 15.258], [-7.047, -9.047, 14.907], [-6.387, 3.215, 15.438], [-6.788, -3.727, 15.092], [-15.222, -3.97, 16.023], [-12.286, -4.887, 15.707], [-13.66, -0.199, 16.111], [-15.648, -7.053, 16.384], [-12.672, -7.68, 16.594], [-16.376, -1.371, 16.259], [-17.456, -9.675, 16.616], [-14.407, -10.36, 16.617], [-18.225, -5.173, 15.897], [-12.136, -2.269, 16.629], [-16.665, -12.85, 16.457], [-19.554, -7.916, 16.285], [-14.262, -2.697, 18.824], [-11.36, -3.841, 18.996], [-8.579, -4.651, 18.92], [-16.321, -5.113, 18.799], [-13.54, -6.003, 18.959], [-10.659, -7.04, 18.985], [-18.01, -7.605, 18.923], [-15.288, -8.663, 18.99], [-12.561, -9.539, 19.005], [-19.755, -10.193, 18.965], [-17.093, -11.225, 18.995], [-14.338, -12.148, 18.947], [-13.936, -4.499, 21.411], [-11.095, -5.331, 21.411], [-14.903, -1.169, 21.411], [-15.812, -6.996, 21.411], [-12.97, -7.828, 21.411], [-16.778, -3.666, 21.411], [-17.687, -9.493, 21.411], [-14.845, -10.325, 21.411], [-18.654, -6.163, 21.411], [-12.061, -2.002, 21.411], [-16.721, -12.822, 21.411], [-20.529, -8.66, 21.411], [-14.42, -2.834, 23.867], [-11.578, -3.666, 23.867], [-8.736, -4.499, 23.867], [-16.295, -5.331, 23.867], [-13.453, -6.163, 23.867], [-10.612, -6.996, 23.867], [-18.17, -7.828, 23.867], [-15.328, -8.66, 23.867], [-12.487, -9.493, 23.867], [-20.046, -10.325, 23.867], [-17.204, -11.158, 23.867], [-14.362, -11.99, 23.867]]}, "notes_on_the_results": {"warnings": ["The first layer's atoms have moved sideways against one another by 1.0 Å in rms, so that layer has turned or rearranged under the rest of the film, and the results are for that structure. In PET-MAD this placing takes 1.01 J/m² to part, against a median of 0.98 for all 16.", "By PET-MAD's energies of known phases, these two would react, by 0.51 eV an atom. This is their contact before any new phase has grown."]}, "run_times": ["search of a film's placings with PET-MAD (144 atoms): 198 s on 16 vCPUs (Intel Xeon).", "r²SCAN+rVV10 relaxation of a slab, 5 runs (48 to 144 atoms): 20 to 1,172 s each on 16 vCPUs (Intel Xeon).", "r²SCAN+rVV10 levels of a slab (144 atoms): 78 s on 16 vCPUs (Intel Xeon)."]}